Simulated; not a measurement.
{"formula": "UFe4P12", "space_group": "Im-3", "property": "core-level shift in X-ray photoemission", "of": {"line": "P 2p", "reference": "CoP, in space group 62"}, "method": {"name": "r²SCAN without spin–orbit coupling, with a core electron taken out of one atom in a supercell of 102 atoms, and the valence electrons relaxed (ΔSCF). Our own script subtracts the reference crystal's result", "program": "VASP 6.6.1, with our DFT code and pydefect 0.10.1 for a charged supercell's images", "known_error": "Our only tests on magnets were ten lines of Fe, Co, Ni, NiO, Co₃Sn₂S₂, CuBi₂O₄ and VN (to which r²SCAN gives moments), of which divalent Cu's lay 1.5 eV below the measured one, and the others from 0.7 below to 0.4 above, while in ionic oxides without moments most lines were about 1 eV too high."}, "notes": ["The spins were started in the crystal's ferromagnetic order. The reference, CoP, is calculated with no moments allowed, so any shift includes what the moments themselves do.", "The hole leaves the supercell charged. The screening part includes a correction of +0.09 eV for its periodic images, with the electrons' permittivity of 21.0 to 21.3 that our DFT code gives in PBEsol+U.", "Counted from the valence band's top, as the known error's measurements of such crystals are too, a shift tells as much of that top as of the atom's charge. Counted from the Fermi level, as most spectra are, the line would lie higher by up to that top's real distance from the conduction band. The top is r²SCAN's, whose error differs between kinds of state, so a small shift between two crystals with unlike tops may be the functional's.", "The f states of U are treated as ordinary bands, without spin–orbit coupling or a correction for their correlation. If they lie at the valence band's top, the energy, which is counted from there, is less sure than usual.", "A positive shift is a higher binding energy than the reference's. The initial-state part is from the level's depth in the ground state, and the screening part is positive where the hole is screened less well than in the reference. Satellites, vibrations and surfaces are left out.", "The level's depth is from the crystal's own cell, and the screening part from two runs of the supercell with the same settings, with the hole and without. There the hole's atom is a species of its own, and the others may have softer PAW files.", "The reference was calculated at its measured structure.", "The remaining notes are on the crystal's structure and ground state.", "A partly filled 5f shell has several states in r²SCAN, and a calculation can end in one that is up to 0.1 eV per atom above the lowest, with another gap and another ranking of the magnetic orders.", "The ground state's moments on uranium are the spins alone, without the orbital moments that spin–orbit coupling brings. The real moments on uranium, and their order, may be quite different, or they may vanish.", "r²SCAN can choose the wrong magnetic order, or give one to a crystal that really has none."], "caution": "Some of these results are doubtful; see the notes after them.", "values": {"binding_energy_shift_eV": null, "counted_from": "the valence band's top", "reference_counted_from": "the Fermi level"}, "structure": {"cell": {"a": 7.746}, "sites": [["U", "2a", 0, 0, 0], ["Fe", "8c", 0.25, 0.25, 0.25], ["P", "24g", 0, 0.1511, 0.35]], "relaxed_in": "r²SCAN", "starting_structure": "a calculated one from the Materials Project"}, "ground_state": {"method": "r²SCAN", "program": "our DFT code", "energy_above_hull_meV_per_atom": 0, "magnetic_order": "ferromagnetic", "kind_of_order_is_decided_in_this_method": false}, "notes_on_the_results": {"notes": ["Without any hole, VASP's electrons ended with other moments or a much narrower gap, and so not in the crystal's own state. These numbers are that other state's, and aren't counted as this crystal's values.", "These are the figures that aren't counted. P: 128.33 eV, which is 1.17 lower than in CoP: −1.05 from the level's depth in the ground state, and −0.12 from the screening of the hole.", "The remaining notes are on the crystal's structure and ground state.", "In r²SCAN, a gap as narrow as this crystal's is often half the real one, or less."]}, "run_times": {"this_property": ["Our DFT code, PBEsol+U DFPT permittivity and Born charges with their ground state (34 atoms, 96 k-points, 768-point k-mesh for the field's response in a reduced basis, spin-polarised): 42 min on 32 vCPUs (Intel Xeon).", "pydefect, image-charge correction: 2 s on 4 vCPUs (Intel Xeon).", "Its runs, timed or not, include those on its reference."]}}